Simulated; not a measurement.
{"formula": "Cs4CdSb2", "space_group": "R-3m", "property": "orbital make-up of the electronic states", "method": {"name": "r²SCAN+rVV10, with Löwdin's projections of the states", "program": "our DFT code", "known_error": "In our tests on 61 crystals, our DFT code and VASP agreed within 0.05 eV on a centre and 1 point on a share nine times in ten, but another choice of orbitals often changes a share by 10 to 60% of itself, and typically moves a centre by 0.1 eV, or by 0.3 for an early metal's d and 0.7 for a metal's p."}, "notes": ["Our DFT code projects the states on free atoms' orbitals, made orthogonal by Löwdin's method, and our own script averages over energy, so counts and shares are approximate.", "A shell's centre is the mean energy of the middle 80% of its filled states, over all its element's atoms, and its marks are the means around their 10% and 90% points. Its count includes its share of the bonds, so a formally empty shell has one too.", "In our tests against measurement (in arXiv:1505.05245 and arXiv:2007.11150), r²SCAN put the d states of Zn and Cd 1.6 to 3.2 eV too high.", "Energies are from the valence-band top, and states are counted down to −17 eV. A shell may have gaps between its marks, so its centre is a mean and needn't be a level. Weight in a distant band can pull a mark far out, and the centre too.", "The shares of the highest filled and the lowest empty state are means over any states that are degenerate with them. Those within 0.3 eV can differ, since a flatter band nearby can outweigh that state.", "The empty d shell of Cs isn't projected on, so the other atoms' shares take in part of that weight.", "These states are calculated without spin–orbit coupling, which would split Cs 5p and Sb 5p.", "The remaining notes are on the crystal's structure and ground state.", "Without spin–orbit coupling, a narrow gap in r²SCAN+rVV10 of a compound of Sb, Te, Hg or Tl can be too wide as well as too narrow."], "caution": "Some of these results are doubtful; see the notes after them.", "values": {"filled_shells": {"Cs 5p": {"electrons_per_atom": 6.0, "centre_eV": -9.56, "lower_mark_eV": -9.9, "upper_mark_eV": -9.3}, "Cd 4d": {"electrons_per_atom": 10.0, "centre_eV": -8.68, "lower_mark_eV": -9.3, "upper_mark_eV": -8.3}, "Sb 5s": {"electrons_per_atom": 1.8, "centre_eV": -7.73, "lower_mark_eV": -9.7, "upper_mark_eV": -6.2}, "Sb 5p": {"electrons_per_atom": 4.6, "centre_eV": -0.69, "lower_mark_eV": -2.3, "upper_mark_eV": -0.2}}, "shares_within_0.3_eV_of_the_valence_band_top_percent": {"Sb 5p": 90, "Cd 4d": 1, "the rest": 10}, "shares_within_0.3_eV_of_the_conduction_band_bottom_percent": {"Sb 5s": 18, "Sb 5p": 10, "Cd 4d": 1, "the rest": 72}, "shares_of_the_highest_filled_state_percent": {"Sb 5p": 94, "Cd 4d": 1, "the rest": 6}, "shares_of_the_lowest_empty_state_percent": {"Sb 5s": 20, "Sb 5p": 5, "Cd 4d": 1, "the rest": 75}}, "structure": {"cell": {"a": 6.508, "c": 30.987}, "sites": [["Cs", "6c", 0, 0, 0.2078], ["Cs", "6c", 0, 0, 0.3778], ["Cd", "3a", 0, 0, 0], ["Sb", "6c", 0, 0, 0.0855]], "relaxed_in": "r²SCAN+rVV10", "starting_structure": "a calculated one from the Open Quantum Materials Database"}, "ground_state": {"method": "r²SCAN+rVV10", "program": "our DFT code", "energy_above_hull_meV_per_atom": 0, "magnetic_order": "none"}, "notes_on_the_results": {"notes": ["The highest energy at which Cs 5p holds most of the states is −9.26 eV, and the next band begins 0.60 eV above that.", "The rest of the states lies in shells that aren't named, such as most elements' outer s, or in no orbital, as between the atoms. At the conduction-band bottom it is so large that the named shells are a poor description. Most metals' empty p shells aren't projected on, so their neighbours' counts and shares take in part of that weight."]}, "run_times": {"this_property": ["Our DFT code, r²SCAN+rVV10 single point with density of states (7 atoms, 5×5×5 k-mesh, 10×10×10 k-mesh for the density of states): 23 s on 16 vCPUs (Intel Xeon)."]}}